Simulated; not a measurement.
{"formula": "CsGeSbTe3", "space_group": "P2_1/m", "property": "Mössbauer parameters", "of": {"nucleus": "121Sb"}, "method": {"name": "r²SCAN+rVV10", "program": "dft", "known_error": "In our tests its isomer shifts missed 16 measured ones by 0.5 mm/s on average, and its quadrupole couplings missed 83 measured ones of various elements, three of them Sb's, by 10% in the median."}, "notes": ["The parameters are for atoms at rest. Velocities are for the γ ray of 37.13 keV. The coupling is eQVzz, for the ground level's tabulated quadrupole moment Q of −543 mb (Stone, IAEA, INDC(NDS)-0833, 2021).", "The isomer shift is against InSb, from the density at the nucleus by a straight line that is fitted to the measured shifts of 16 sites. In our tests that line put InSb itself at +0.47 mm/s, and not at zero. How well it ranks similar crystals hasn't been tested.", "Spin–orbit coupling is left out, which can move the gradients at and beside Sb and Te. In our tests it moved some heavy elements' by next to nothing, and Bi's in Bi₂Se₃ by over half.", "Where the asymmetry is near 1, the signs and Vzz's axis say little.", "The remaining notes are on the crystal's structure and ground state.", "Without spin–orbit coupling, a narrow gap in r²SCAN+rVV10 of a compound of Sb, Te, Hg or Tl can be too wide as well as too narrow."], "values": {"sites": {"Sb": {"isomer_shift_mm_per_s": -6.99, "quadrupole_coupling_mm_per_s": -1.0, "Vzz_1e21_V_per_m2": 2.27, "asymmetry": 0.84, "Vzz_axis": "at 44° to its shortest bond (to Te)"}}}, "structure": {"cell": {"a": 9.611, "b": 4.256, "c": 12.07, "beta": 112.88}, "sites": [["Cs", "2e", 0.05, 0.25, 0.2839], ["Ge", "2e", 0.433, 0.25, 0.5488], ["Sb", "2e", 0.5259, 0.25, 0.156], ["Te", "2e", 0.291, 0.25, 0.9079], ["Te", "2e", 0.6507, 0.25, 0.7706], ["Te", "2e", 0.7489, 0.25, 0.4255]], "relaxed_in": "r²SCAN+rVV10", "starting_structure": "a calculated one from the Alexandria database"}, "ground_state": {"method": "r²SCAN+rVV10", "program": "dft", "energy_above_hull_meV_per_atom": 18, "magnetic_order": "none"}, "notes_on_the_results": {"notes": ["By Löwdin's projections, Sb's valence shell holds 1.95 s and 2.64 p electrons, of which the p orbital along the axis of Vzz holds 0.86 electrons, and the two across it 0.89 each on average. These counts move charge from anions to cations, so they compare only between sites with like neighbours, and to about 0.03 electron. In our tests an imbalance of under 0.2 electron followed the gradient poorly. In a few test crystals an s electron was worth about −19 mm/s of shift, and a p electron +1."]}, "run_times": {"this_property": ["r²SCAN+rVV10 single point with electric field gradients (12 atoms, 96 k-points): 28 s on 16 vCPUs (Intel Xeon).", "r²SCAN+rVV10 single point (12 atoms, 96 k-points): 27 s on 16 vCPUs (Intel Xeon).", "Together these used 15 vCPU-minutes."]}}